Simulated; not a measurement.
{"formula": "C7H5FeNO5", "space_group": "P2_1/c", "property": "electric field gradients and quadrupole couplings", "method": {"name": "r²SCAN+rVV10", "program": "dft", "known_error": "In our tests on 74 crystals, none a known magnet or with a U, 83 quadrupole couplings lay typically 10% from the measured ones, but small ones can be far off, and in four salts with nearly degenerate d orbitals Fe's Mössbauer splittings were mostly 1.6 to 3 times too large."}, "notes": ["The gradients are for atoms at rest. Vzz is the tensor's principal value of largest size. A coupling is the size of eQVzz/h, for the isotope's tabulated quadrupole moment Q (Stone, IAEA, INDC(NDS)-0833, 2021). A site's number counts its element's sites in the structure's order.", "The gradients are those of the magnetic state, whose order, uneven filling of the orbitals or slight distortion can give a site a gradient or an asymmetry that the structure's symmetry forbids. Where it makes a site's atoms differ, the largest is given. An NQR line leaves out the hyperfine field of that order, which would split it.", "Our tests had no ²H, and no ¹⁴N in a molecule. Where water or a CH₃, NH₃ or NH₄ group turns, a measured coupling is an average, and can be far smaller.", "The remaining notes are on the crystal's structure and ground state.", "Without a U, the gap in r²SCAN+rVV10 of a compound with moments on an open d shell can be several times too narrow.", "r²SCAN+rVV10 can choose the wrong magnetic order, or give one to a crystal that really has none."], "caution": "Some of these results are doubtful; see the notes after them.", "structure": {"cell": {"a": 8.42, "b": 10.546, "c": 8.175, "beta": 94.33}, "sites": [["N", "4e", 0.1429, 0.0659, 0.2974], ["H", "4e", 0.0119, 0.738, 0.9075], ["H", "4e", 0.0195, 0.5356, 0.6141], ["H", "4e", 0.2655, 0.6868, 0.0806], ["H", "4e", 0.4494, 0.6399, 0.8538], ["H", "4e", 0.4831, 0.663, 0.6742], ["Fe", "4e", 0.3662, 0.0778, 0.1996], ["C", "4e", 0.0116, 0.6816, 0.018], ["C", "4e", 0.0082, 0.0289, 0.2154], ["C", "4e", 0.1333, 0.1409, 0.4301], ["C", "4e", 0.1408, 0.5732, 0.2484], ["C", "4e", 0.1507, 0.6515, 0.1112], ["C", "4e", 0.2818, 0.5445, 0.3631], ["C", "4e", 0.2891, 0.1782, 0.5129], ["O", "4e", 0.2642, 0.0374, 0.9729], ["O", "4e", 0.2918, 0.2339, 0.6488], ["O", "4e", 0.4073, 0.6074, 0.3477], ["O", "4e", 0.4127, 0.6169, 0.7416], ["O", "4e", 0.4133, 0.1486, 0.4408]], "relaxed_in": "r²SCAN+rVV10", "starting_structure": "a measured one from the Crystallography Open Database"}, "values": {"sites": {"N": {"Vzz_1e21_V_per_m2": -7.06, "asymmetry": 0.12, "Vzz_axis": "at 58° to its shortest bond (to C)", "isotope": "14N", "quadrupole_coupling_size_MHz": 3.49, "highest_NQR_line_MHz": 2.72}, "H1": {"Vzz_1e21_V_per_m2": 2.89, "asymmetry": 0.03, "isotope": "2H", "quadrupole_coupling_size_MHz": 0.2, "highest_NQR_line_MHz": 0.152}, "H2": {"Vzz_1e21_V_per_m2": 2.85, "asymmetry": 0.05, "isotope": "2H", "quadrupole_coupling_size_MHz": 0.197, "highest_NQR_line_MHz": 0.15}, "H3": {"Vzz_1e21_V_per_m2": 2.84, "asymmetry": 0.04, "isotope": "2H", "quadrupole_coupling_size_MHz": 0.196, "highest_NQR_line_MHz": 0.149}, "H4": {"Vzz_1e21_V_per_m2": 3.64, "asymmetry": 0.13, "isotope": "2H", "quadrupole_coupling_size_MHz": 0.252, "highest_NQR_line_MHz": 0.197}, "H5": {"Vzz_1e21_V_per_m2": 4.05, "asymmetry": 0.1, "isotope": "2H", "quadrupole_coupling_size_MHz": 0.28, "highest_NQR_line_MHz": 0.217}, "Fe": {"Vzz_1e21_V_per_m2": 13.2, "asymmetry": 0.82}, "C1": {"Vzz_1e21_V_per_m2": 3.3, "asymmetry": 0.1}, "C2": {"Vzz_1e21_V_per_m2": 3.23, "asymmetry": 0.73}, "C3": {"Vzz_1e21_V_per_m2": 2.13, "asymmetry": 0.98}, "C4": {"Vzz_1e21_V_per_m2": 2.42, "asymmetry": 0.37}, "C5": {"Vzz_1e21_V_per_m2": 3.71, "asymmetry": 0.1}, "C6": {"Vzz_1e21_V_per_m2": 3.34, "asymmetry": 0.44}, "C7": {"Vzz_1e21_V_per_m2": 3.35, "asymmetry": 0.43}, "O1": {"Vzz_1e21_V_per_m2": -12.5, "asymmetry": 0.71, "isotope": "17O", "quadrupole_coupling_size_MHz": 7.73, "highest_NQR_line_MHz": 2.14}, "O2": {"Vzz_1e21_V_per_m2": -13.7, "asymmetry": 0.53, "isotope": "17O", "quadrupole_coupling_size_MHz": 8.46, "highest_NQR_line_MHz": 2.42}, "O3": {"Vzz_1e21_V_per_m2": -13.6, "asymmetry": 0.62, "isotope": "17O", "quadrupole_coupling_size_MHz": 8.44, "highest_NQR_line_MHz": 2.38}, "O4": {"Vzz_1e21_V_per_m2": -14.6, "asymmetry": 0.73, "isotope": "17O", "quadrupole_coupling_size_MHz": 9.04, "highest_NQR_line_MHz": 2.5}, "O5": {"Vzz_1e21_V_per_m2": -10.4, "asymmetry": 0.84, "isotope": "17O", "quadrupole_coupling_size_MHz": 6.43, "highest_NQR_line_MHz": 1.74}}}, "ground_state": {"method": "r²SCAN+rVV10", "program": "dft", "energy_above_hull_meV_per_atom": 179, "magnetic_order": "ferromagnetic"}, "notes_on_the_results": {"notes": ["Among the atoms of N, Vzz lies along 2 different directions.", "By Löwdin's projections, N's p orbital along the axis of Vzz holds 1.56 electrons, and the two across it 1.19 each on average. These counts move charge from anions to cations, so they compare only between sites with like neighbours, and to about 0.03 electron. In our tests such counts followed large changes of a gradient, but not always those of about 10%.", "Where the asymmetry is near 1, Vzz's sign and axis say little.", "The remaining notes are on the crystal's structure and ground state.", "Its volume ends 10% smaller than in the measured structure from which it began."]}, "run_times": {"this_property": ["r²SCAN+rVV10 single point with electric field gradients (76 atoms, 72 k-points, spin-polarised): 2.6 min on 16 vCPUs (AMD EPYC).", "r²SCAN+rVV10 single point (76 atoms, 72 k-points, spin-polarised): 3.2 min on 16 vCPUs (AMD EPYC).", "Together these used 92 vCPU-minutes."]}}